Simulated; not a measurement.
{"formula": "BiScS2", "space_group": "R-3m", "property": "Bader charges", "method": {"name": "r²SCAN, with Bader's analysis of the density", "program": "our DFT code", "known_error": "In our tests on over 100 crystals, our DFT code's and VASP's mean charges of an element differed by 0.01 e in the median, and by about 0.3 e at most, in perchlorates, where our DFT code's match a calculation with all the electrons."}, "notes": ["A Bader charge is not an oxidation state: in a salt it's usually smaller, and in an alloy it also counts how the atoms share the space.", "Our own script averages the atoms' charges, and gives any maximum of the density on a bond between two like atoms of a non-metal or metalloid to those atoms.", "Electrons between the atoms, as in an electride, count as an atom's unless the density has a maximum there.", "The values leave out spin–orbit coupling."], "values": {"mean_charges_e": {"Bi": 0.52, "Sc": 1.87, "S": -1.19}, "mean_basin_volumes_Å3": {"Bi": 33.6, "Sc": 9.8, "S": 27.7}}, "structure": {"cell": {"a": 3.682, "c": 25.255}, "sites": [["Bi", "3a", 0, 0, 0], ["Sc", "3b", 0, 0, 0.5], ["S", "6c", 0, 0, 0.1101]], "relaxed_in": "r²SCAN", "starting_structure": "a calculated one from the Alexandria database"}, "ground_state": {"method": "r²SCAN", "program": "our DFT code", "energy_above_hull_meV_per_atom": 50, "magnetic_order": "none"}, "run_times": {"this_property": ["Our DFT code, r²SCAN single point with Bader charges (4 atoms, 2,700 k-points): 20 s on 4 vCPUs (AMD EPYC)."]}}